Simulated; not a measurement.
{"formula": "HfAt2O7", "space_group": "Cmcm", "property": "spin–orbit splittings at the band edges", "method": {"name": "r²SCAN with spin–orbit coupling", "program": "dft", "known_error": "In our tests on 11 semiconductors with no atom heavier than tellurium, r²SCAN's split-off energies were typically 5% under the measured ones (in Carrier and Wei, arXiv:cond-mat/0403409), while its gaps are usually too narrow, and its spin splittings have had only one test against measurement (Sakano et al., arXiv:1205.3005)."}, "notes": ["The bands, and so the gap, were made self-consistent with spin–orbit coupling, with no atom moved.", "The crystal has an inversion, which with time reversal keeps every level twofold, so no band's spins are split.", "Coordinates of k are in the reciprocal axes of the conventional cell.", "The remaining notes are on the crystal's structure and ground state.", "Nearly all the compounds of At from which the hull is built are copies of like elements' compounds, so a missing competing phase is likelier than usual.", "Spin–orbit coupling, left out unless a result names it, is strong in At. In our r²SCAN tests it raised four astatides' formation energies by 0.2 eV per At atom, lowered KAtF₄'s by as much, and narrowed the astatides' gaps by up to 0.9 eV.", "The gap in r²SCAN is typically 20 to 30% too narrow, by our tests.", "With spin–orbit coupling a gap in r²SCAN is usually too narrow, so it needn't be nearer the real one than the gap without."], "structure": {"cell": {"a": 10.647, "b": 7.989, "c": 7.452}, "sites": [["Hf", "4a", 0, 0, 0], ["At", "8g", 0.2408, 0.2619, 0.25], ["O", "4c", 0, 0.0954, 0.25], ["O", "8g", 0.1906, 0.5337, 0.25], ["O", "16h", 0.1397, 0.1787, 0.5543]], "relaxed_in": "r²SCAN", "starting_structure": "a guess, made by putting other elements into another crystal's structure, with its cell estimated from like compounds, by learned potentials and a fit to DFT's volumes"}, "values": {"r²SCAN_gap_without_the_coupling_eV": 3.3, "r²SCAN_gap_with_the_coupling_eV": 2.39, "valence_top_at": "Γ", "conduction_bottom_at": "zone-boundary point k = (1, 0, 0)", "valence_spin_splitting_meV": 0, "valence_spin_splitting_coefficient_α_eV_Å": 0, "conduction_spin_splitting_meV": 0, "conduction_spin_splitting_coefficient_α_eV_Å": 0}, "ground_state": {"method": "r²SCAN", "program": "dft", "energy_above_hull_meV_per_atom": 23, "magnetic_order": "none"}, "notes_on_the_results": {"notes": ["Without the coupling, neither edge is a threefold level that lies clear of the other bands, so no split-off energy is given."]}, "run_times": {"this_property": ["r²SCAN+SOC single point with band energies (20 atoms, 36 k-points, with a search for the band edges over many further k-points): 6.7 min on 16 vCPUs (AMD EPYC)."]}}